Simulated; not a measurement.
{"property": "XPS core-level shifts at a defect", "host": "cuprite Cu₂O", "formula": "Cu2O", "space_group": "Pn-3m", "defect": "Cl on a site of O next to a vacancy of O", "symbol": "Cl_O–v_O(+1)", "charge": 1, "series": ["Core-level shifts of Cl in cuprite Cu₂O", "Core-level shifts of the host's atoms around a guest on a site of O next to a vacancy of O in cuprite Cu₂O"], "method": "Every value is calculated by DFT, and not measured, in the plane-wave PAW program VASP 6.6.1. The cell has 120 sites, on a lattice from r²SCAN in our DFT code, with one mean-value k-point, a cutoff of 410 eV, a finer grid for the density than usual and the PAW files Cl_GW, Cu and O. The start is the lowest state of this charge in an earlier search of many sites, shapes and spins, in r²SCAN and HSE06. Its relaxation is in the meta-GGA r²SCAN, as a closed shell. That state's bonds, charges and core levels are used to choose at most three atoms, within 5.5 Å of the defect. On that structure, r²SCAN, the screened hybrid HSE06 and the GGA PBEsol give each one's binding energy as the difference of two total energies (ΔSCF), without and with a whole core hole. Its electron leaves the cell, the valence electrons relax, and the atoms and the other core electrons are held. The hole has no spin, and there is no spin–orbit coupling. Such an energy holds a constant of the PAW file, so only its shift is given, from a reference in the same supercell. Our own code aligns each cell with the perfect one by its far atoms' core levels, and takes out the potential of a charged defect's images, as Kumagai and Oba's point charges (Phys. Rev. B 89, 195205) in the crystal's calculated static permittivity. Bader charges are from critic2, with the smooth valence density summed in the whole density's basins, so they can differ from all-electron ones. The warm-ups start from neutral atoms' density, which in a charged cell draws a harmless warning from VASP's mixer (BRMIX).", "definitions": "A positive shift is to a higher binding energy. It's that between two peaks of one sample, with one Fermi level, in the limit of few defects. A defect that moves the Fermi level also moves all the peaks together, which isn't counted. A charged defect's own potential is counted, with no screening by free carriers or by a nearby defect of the other sign. The initial-state part is from the Kohn–Sham core level in the ground state, and the screening part is the rest, which is negative where the electrons screen the hole better than at the reference. The final state is the one that an SCF with a closed shell reached, and there are no satellites, widths or intensities. Few atoms lie beside a dilute defect, so a shift doesn't show that its peak could be seen. A small v is a vacancy.", "lab_check": "This method missed its lab check, whose mark was a mean miss of 25%. On 36 shifts of a host's atom with one or two known bonds changed, r²SCAN's mean miss was 0.63 eV, or 56% of the measured shifts' mean size (59% in HSE06 and 52% in PBEsol). Of the 34 that were measured at 0.3 eV or more, it gave 33 the right sign and 1 almost no shift, but it gave the smaller shift of Si–H in silicon the wrong sign. All are lines of O, C, Si, Ge or As, so no metal's line was checked, and none was measured at a lone defect in a bulk crystal. They are of the same bond at a surface, at an interface or in a film, where its strain, screening and charge differ. Our shift was too large in 13 of the 14 where our defect was charged (mostly O–H), and too small in 15 of the 22 where it was neutral. On 6 shifts between two forms of a guest, mostly in heavily doped or implanted samples, r²SCAN's mean miss was 2.55 eV (89%), with every sign right. Most of that miss is from two shifts in SiO₂ between forms of opposite charge, which it made about 2.5 times too large.", "known_error": "In our tests in r²SCAN, a cell about twice as large moved 35 shifts at 16 charged defects by a mean 0.02 eV (1.5% of their mean size) and at most 0.08, and 12 shifts at 6 neutral ones by a mean 0.04 eV (6%) and at most 0.15, at a deep defect in silicon. A cutoff of 600 eV with harder PAW files for the light elements moved 20 shifts by a mean 0.01 eV (0.7%). Like atoms' core levels in the perfect cells differ by up to 0.04 eV, and mostly by under 0.01, so a shift of under 0.1 eV means little. Searching 61 defects again, with three times the random moves, found a lower state at 7 of their 183 stable charges (4%).", "lines": [{"line": "Cl 2p", "atom": "Cl1", "which": "the defect's own Cl", "neighbours_in_r²SCAN": "4 Cu at 2.14 to 2.28 Å", "Bader_charge_in_r²SCAN_e": -0.56, "against": "the line of Cl_O(+1) in the same crystal", "shift_eV": {"r²SCAN": -0.36, "HSE06": -0.37, "PBEsol": -0.35}, "agreement_between_methods": "The three methods agree on the sign. They span 0.02 eV, or 6% of their mean size.", "parts_in_r²SCAN_eV": {"initial_state": -0.31, "screening": -0.05}, "alignment_and_images_included_in_r²SCAN_eV": -0.07, "reference_sites_in_r²SCAN": [{"neighbours": "4 Cu at 2.13 Å", "Bader_charge_e": -0.55}]}, {"line": "Cu 2p", "atom": "Cu2", "which": "the Cu whose bonds the defect changes most, or one of several such, which is on or near a site of its own, 1.2 Å from the nearest part of the defect", "neighbours_in_r²SCAN": "1 Cl at 2.28 Å and 3 Cu at 2.38 to 2.39 Å", "Bader_charge_in_r²SCAN_e": 0.15, "against": "the line of Cu in the perfect crystal", "shift_eV": {"r²SCAN": 0.85, "HSE06": 0.97, "PBEsol": 0.77}, "agreement_between_methods": "The three methods agree on the sign. They span 0.20 eV, or 23% of their mean size.", "parts_in_r²SCAN_eV": {"initial_state": 0.54, "screening": 0.31}, "alignment_and_images_included_in_r²SCAN_eV": 0.47, "reference_sites_in_r²SCAN": [{"neighbours": "2 O at 1.84 Å", "Bader_charge_e": 0.55}]}, {"line": "O 1s", "atom": "O17", "which": "of the O at and around the defect, the one with the largest initial-state shift, which is on or near a site of its own, 3.6 Å from the nearest part of the defect", "neighbours_in_r²SCAN": "4 Cu at 1.83 to 1.85 Å", "Bader_charge_in_r²SCAN_e": -1.1, "against": "the line of O in the perfect crystal", "shift_eV": {"r²SCAN": 0.52, "HSE06": 0.56, "PBEsol": 0.51}, "agreement_between_methods": "The three methods agree on the sign. They span 0.05 eV, or 9% of their mean size.", "parts_in_r²SCAN_eV": {"initial_state": 0.52, "screening": 0.0}, "alignment_and_images_included_in_r²SCAN_eV": 0.44, "reference_sites_in_r²SCAN": [{"neighbours": "4 Cu at 1.84 Å", "Bader_charge_e": -1.1}]}], "structure_in_r²SCAN": {"shape": "One Cl lies on a 4-fold site of O, with 4 Cu at 2.14 to 2.28 Å. A 4-fold site of O is empty, 3.50 Å from the Cl. Of the host's other atoms, these have drawn together: Cu–Cu from 3.00 to 2.38 Å, Cu–Cu from 3.00 to 2.39 Å, Cu–Cu from 3.00 to 2.38 Å, Cu–Cu from 3.00 to 2.42 Å and Cu–Cu from 3.00 to 2.41 Å, and 1 more pairs.", "largest_force_eV_per_Å": 0.03, "triplet_above_the_closed_shell_at_this_structure_and_k_point_eV": 1.05, "nearest_and_most_shifted_atoms": {"columns": "atom, x, y and z (Å from the defect's middle), Bader charge (e), and initial-state shift (eV; Cl 2p, Cu 2p and O 1s) from its own site in the perfect crystal, or for one of the defect's own atoms from its reference", "rows": ["Cl1 -1.010 -1.015 -1.002 -0.56 -0.31", "Cu2 0.308 0.269 0.336 +0.15 +0.54", "Cu3 1.984 1.965 0.274 +0.26 +0.47", "Cu4 0.281 1.982 1.990 +0.26 +0.46", "Cu5 2.001 0.287 2.008 +0.26 +0.49", "Cu6 -2.296 0.137 -2.270 +0.51 +0.78", "Cu7 0.094 -2.282 -2.336 +0.51 +0.77", "Cu8 -2.317 -2.330 0.078 +0.51 +0.78", "Cu9 -0.065 -2.136 2.067 +0.57 +0.59", "Cu10 2.062 -2.147 -0.067 +0.57 +0.57", "Cu11 -2.147 -0.045 2.067 +0.57 +0.59", "Cu12 2.063 -0.053 -2.157 +0.57 +0.59", "O13 2.986 2.996 -0.983 -1.10 +0.18", "Cu14 -2.157 2.085 -0.067 +0.57 +0.59", "Cu15 -0.073 2.089 -2.164 +0.57 +0.57", "O16 -0.977 3.017 2.989 -1.10 +0.21", "O17 0.959 0.978 -3.197 -1.10 +0.52"]}, "references": {"Cl_O(+1)": "One Cl lies on a 4-fold site of O, with 4 Cu at 2.13 Å."}, "primitive_cell_Å": ["4.2470 0.0000 0.0000", "0.0000 4.2470 0.0000", "0.0000 0.0000 4.2470"], "supercell_matrix": [[-2, 1, 2], [2, -2, 1], [2, 1, 2]], "nearest_image_Å": 12.7}, "run_times": ["r²SCAN relaxation in VASP, with core levels and a triplet's single point, 2 runs (119 to 120 atoms): 814 to 905 s each on 16 vCPUs (AMD EPYC).", "r²SCAN relaxation of the perfect cell in VASP, with core levels (120 atoms): 454 s on 16 vCPUs (AMD EPYC).", "r²SCAN single point in VASP, and its Bader charges in critic2, 3 runs (119 to 120 atoms): 370 to 458 s each on 16 vCPUs (AMD EPYC, Intel Xeon).", "r²SCAN single points without a core hole and with each, in VASP, from a semilocal warm-up, 4 runs (119 to 120 atoms): 505 to 1,599 s each on 16 vCPUs (AMD EPYC).", "HSE06 single point without a core hole, in VASP, from a semilocal warm-up, 3 runs (119 to 120 atoms): 1,287 to 2,066 s each on 16 vCPUs (AMD EPYC, Intel Xeon).", "HSE06 single point with a core hole, in VASP, from a semilocal warm-up, 6 runs (119 to 120 atoms): 1,105 to 2,310 s each on 16 vCPUs (AMD EPYC, Intel Xeon).", "PBEsol single points without a core hole and with each, in VASP, from a semilocal warm-up, 4 runs (119 to 120 atoms): 308 to 883 s each on 16 vCPUs (AMD EPYC).", "PBEsol single point without a core hole, in VASP, from a semilocal warm-up (120 atoms): 175 s on 16 vCPUs (AMD EPYC)."]}